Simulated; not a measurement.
{"formula": "Sr2ZnBiSb", "space_group": "Cmc2_1", "property": "electronic permittivity and Born charges", "method": {"name": "HSE06 perturbation theory, with the ions held, on the structure from r²SCAN+rVV10", "program": "dft", "known_error": "In our tests of HSE06 on 19 crystals without moments, the electronic permittivity was typically 2% from the measured one, and at worst 35% too low."}, "notes": ["The structure's stability wasn't tested in HSE06.", "The remaining notes are on the crystal's structure and ground state.", "The ground state's two gaps alone don't show whether spin–orbit coupling has inverted the bands.", "Without spin–orbit coupling, the gap in r²SCAN+rVV10 of a compound of Pb, Bi or Po can be far wider than the real one, as it is in PbTe and Bi₂Te₃.", "With spin–orbit coupling a gap in r²SCAN+rVV10 is usually too narrow, unless the bands are inverted, so it needn't be nearer the real one than the gap without."], "caution": "Some of these results are doubtful; see the notes after them.", "values": {"electronic_permittivity": null, "refractive_index": null, "principal_refractive_indices": null, "birefringence": null, "reflectance_below_the_gap": null, "electronic_polarisability_Å3_per_formula_unit": null, "electronic_permittivity_tensor": null, "born_charges_e": null}, "structure": {"cell": {"a": 4.679, "b": 17.46, "c": 7.987}, "sites": [["Sr", "4a", 0, 0.0253, 0], ["Sr", "4a", 0, 0.2111, 0.3285], ["Zn", "4a", 0, 0.4117, 0.1529], ["Bi", "4a", 0, 0.4302, 0.7851], ["Sb", "4a", 0, 0.1632, 0.7295]], "relaxed_in": "r²SCAN+rVV10", "starting_structure": "a calculated one from the Open Quantum Materials Database"}, "ground_state": {"method": "r²SCAN+rVV10", "program": "dft", "energy_above_hull_meV_per_atom": 24, "magnetic_order": "none"}, "notes_on_the_results": {"notes": ["The numbers that follow are only as calculated, and are too unsure to count as results. The response to a field didn't converge with the k-points of our usual mesh, and no finer one was run.", "Electronic permittivity ε∞, with the ions held: 10.19 along a, 9.68 along b and 10.40 along c, with a mean of 10.09. Well below the gap and above the vibrations, the mean gives a refractive index of 3.176, and the birefringence is 0.113.", "Born charges in e, as means over directions: Sr1 +1.86 (principal values +1.07, +2.15 and +2.35), Sr2 +2.51 (principal values +1.56, +2.28 and +3.69), Zn +1.90 (principal values +1.44, +2.02 and +2.26), Bi −2.98 (principal values −3.41, −2.94 and −2.58), Sb −3.29 (principal values −3.75, −3.35 and −2.78).", "Where the gap without exact exchange is narrow or closed, as it is here, HSE06's electronic permittivity can be far off.", "Spin–orbit coupling more than halves the gap in r²SCAN+rVV10, so these values, which leave it out, may be far off."]}, "run_times": {"this_property": ["HSE06 single point (10 atoms, 24 k-points): 43 s on 16 vCPUs (Intel Xeon).", "HSE06 DFPT permittivity and Born charges with their ground state (10 atoms, 24 k-points): 11 min on 32 vCPUs (Intel Xeon).", "Together these used 6.2 vCPU-hours."]}}